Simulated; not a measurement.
{"formula": "FeC4O4·2H2O", "space_group": "R-3", "property": "dielectric response", "method": {"name": "r²SCAN+U+rVV10 (U = 2.5 eV on Fe) finite displacements for the vibrations and the Born charges, by forces and Berry phases, and HSE06 perturbation theory for the electronic permittivity, at 0 K, in its magnetic order and averaged over that order's domains", "program": "dft", "known_error": "In our tests of this method on magnetic insulators in which HSE06 gave a value, most of them with a U, the electronic permittivity was typically 5% from the measured one (12 crystals, whose mean errors reached 10%), and the static one typically 7% (15, many measured at room temperature, whose mean errors reached 21%), but no tested crystal was molecular or hydrogen-bonded."}, "notes": ["Perturbation theory here doesn't take r²SCAN with spin, so the electronic permittivity is HSE06's, on the same structure.", "Harmonic stretches of bonds to H lie several per cent above the real ones.", "Any group that turns in the real crystal, and would add to the static permittivity, is held here in one orientation.", "The indices and the reflectance, at normal incidence, hold well below the gap and above the vibrations, and the polarisability is by Clausius and Mossotti's relation. A single permittivity is a mean over directions, and the single index and the reflectance follow from the mean electronic permittivity. The principal indices are listed lowest first, and the birefringence is their spread.", "Tensors have x along a and y in the plane of a and b, and a Born tensor is that of the atom at its site's listed position, with a row for each direction of the field. An element's sites are numbered in the structure's order.", "The listed frequencies are harmonic, at Γ and transverse, with each degenerate set given once. Stability away from Γ wasn't calculated.", "The remaining notes are on the crystal's structure and ground state.", "In our tests on oxides, the gap in r²SCAN with a U missed measured ones by 0.5 eV on average, and was about as often too wide as too narrow.", "r²SCAN+U+rVV10 can choose the wrong magnetic order, or give one to a crystal that really has none."], "caution": "The crystal's structure or ground state is in some doubt; see the notes after the results.", "structure": {"cell": {"a": 11.507, "c": 14.278}, "sites": [["Fe", "9d", 0.5, 0, 0.5], ["H", "18f", 0.0239, 0.2267, 0.039], ["H", "18f", 0.0626, 0.1718, 0.1297], ["C", "18f", 0.0296, 0.4324, 0.9791], ["C", "18f", 0.0571, 0.5647, 0.9468], ["O", "18f", 0.0125, 0.8336, 0.9067], ["O", "18f", 0.0168, 0.6184, 0.3785], ["O", "18f", 0.0251, 0.8187, 0.2156]], "relaxed_in": "r²SCAN+U+rVV10 (U = 2.5 eV on Fe)", "starting_structure": "a measured one from the Crystallography Open Database"}, "values": {"static_permittivity": 4.22, "electronic_permittivity": 2.58, "ionic_permittivity": 1.64, "refractive_index": 1.61, "principal_refractive_indices": [1.604, 1.604, 1.612], "birefringence": 0.008, "reflectance_below_the_gap": 0.054, "electronic_polarisability_Å3_per_formula_unit": 15.0, "static_permittivity_tensor": [[4.14, 0, 0], [0, 4.14, 0], [0, 0, 4.4]], "electronic_permittivity_tensor": [[2.57, 0, 0], [0, 2.57, 0], [0, 0, 2.6]], "born_charges_e": [{"site": "Fe", "mean": 2.31, "tensor": [[2.75, 0.06, 0.08], [-0.11, 1.94, 0.38], [0.18, 0.41, 2.24]]}, {"site": "H1", "mean": 0.68, "tensor": [[0.34, -0.22, 0.17], [-0.12, 0.84, -0.53], [0.07, -0.38, 0.85]]}, {"site": "H2", "mean": 0.68, "tensor": [[0.76, -0.03, 0.41], [0.16, 0.39, 0.19], [0.56, 0.12, 0.9]]}, {"site": "C1", "mean": 0.88, "tensor": [[1.67, -1.65, -0.43], [-1.66, 1.14, 1.03], [-0.49, 1.15, -0.17]]}, {"site": "C2", "mean": 0.88, "tensor": [[-0.12, 0.97, -0.41], [1.06, 0.93, -1.71], [-0.48, -1.67, 1.84]]}, {"site": "O1", "mean": -1.2, "tensor": [[-1.19, 0.1, -0.21], [-0.15, -1.01, 0.27], [-0.26, 0.2, -1.4]]}, {"site": "O2", "mean": -1.53, "tensor": [[-0.68, -0.54, -0.05], [-0.52, -2.85, 0.64], [0.01, 0.75, -1.04]]}, {"site": "O3", "mean": -1.55, "tensor": [[-1.78, -0.29, -1.29], [-0.36, -0.77, -0.11], [-1.29, -0.04, -2.09]]}], "infrared_active_frequencies_cm-1": [65, 65, 83, 92, 126, 133, 160, 164, 180, 194, 205, 206, 225, 230, 243, 246, 262, 267, 391, 400, 405, 413, 455, 457, 629, 665, 742, 751, 791, 791, 847, 859, 1113, 1114, 1115, 1116, 1533, 1536, 1551, 1554, 1633, 1668, 3342, 3343, 3364, 3365], "permittivity_that_each_adds": [0.01, 0.02, 0.01, 0.0, 0.0, 0.06, 0.01, 0.0, 0.04, 0.04, 0.0, 0.01, 0.02, 0.25, 0.0, 0.1, 0.07, 0.23, 0.02, 0.04, 0.04, 0.03, 0.02, 0.03, 0.06, 0.08, 0.01, 0.09, 0.0, 0.0, 0.03, 0.04, 0.0, 0.0, 0.0, 0.0, 0.0, 0.0, 0.16, 0.07, 0.0, 0.0, 0.0, 0.01, 0.01, 0.03], "other_optical_frequencies_cm-1": [43, 69, 134, 135, 148, 153, 184, 200, 223, 246, 356, 370, 399, 411, 614, 637, 639, 640, 651, 656, 659, 687, 717, 738, 747, 813, 827, 838, 877, 882, 1116, 1117, 1604, 1623, 1630, 1652, 1818, 1824, 3342, 3349, 3365, 3398], "highest_polar_longitudinal_frequency_cm-1": 3419}, "ground_state": {"method": "r²SCAN+U+rVV10", "program": "dft", "energy_above_hull_meV_per_atom": 213, "magnetic_order": "ferrimagnetic", "kind_of_order_is_decided_in_this_method": false}, "notes_on_the_results": {"notes": ["Of the 1.64 that the ions add to the mean permittivity, 0.25 comes from the vibration at 230 cm⁻¹ (kinetic energy 41% Fe, 36% O and 23% C), 0.23 from that at 267 cm⁻¹ (60% O, 19% C and 18% Fe) and 0.16 from that at 1551 cm⁻¹ (71% C and 26% O). The polar vibrations' mean frequency, weighted by what each adds and taken over inverse squares, is 291 cm⁻¹. That leaves out those under 133 cm⁻¹, which together add only 0.04.", "The lowest optical vibration's kinetic energy is 87% O and 12% C, and the highest one's 92% H.", "The structure's symmetry forbids piezoelectricity.", "A comparison in PBEsol, with a U of 3.5 eV on Fe, without dispersion forces, on the crystal relaxed again, gave no result. The electrons, or their response, did not reach self-consistency. That relaxation, and any run in PBEsol with phonons or Berry phases, count in this record's times, but not in its values.", "The remaining notes are on the crystal's structure and ground state.", "The magnetic order is undecided, since the lowest states are too close to rank with confidence.", "The gap depends on the order: in r²SCAN+U+rVV10 and on the same k-points, another state, with opposed spins and no net moment, has a gap that is 0.18 eV wider."]}, "run_times": {"this_property": ["r²SCAN+U+rVV10 finite-difference Γ-point phonons with their ground state (45 atoms, 32 k-points, spin-polarised): 70 min on 16 vCPUs (AMD EPYC).", "r²SCAN+U+rVV10 single point with Berry-phase polarisation, 136 runs (45 atoms, 4×4×4 k-mesh, spin-polarised): 47 s to 5.2 min each on 16 vCPUs, summing to 3.7 h.", "HSE06 single point (45 atoms, 3×3×3 k-mesh, spin-polarised): 70 min on 16 vCPUs (AMD EPYC).", "HSE06 DFPT permittivity and Born charges with their ground state (45 atoms, 3×3×3 k-mesh, further k-points of its own for the field's response, spin-polarised): 31 min on 32 vCPUs (Intel Xeon).", "PBEsol+U single point, 5 runs (45 atoms, spin-polarised): from 14 s (3×3×3 k-mesh) to 55 s (90 k-points) on 16 vCPUs, summing to 2.2 min.", "PBEsol+U search for the lowest filling of the orbitals, 2 runs (45 atoms, 4 k-points, spin-polarised, light settings): 2.1 to 4.3 min each on 4 vCPUs (Intel Xeon).", "PBEsol+U relaxation, 2 runs (45 atoms, spin-polarised): 25 s (16 k-points, 6 steps) and 36 s (3×3×3 k-mesh, 7 steps) on 16 vCPUs (AMD EPYC).", "PBEsol+U single point with band energies, 2 runs (45 atoms, 90 k-points, spin-polarised): 33 s (bands at 36 k-points) and 65 s (bands at 81 k-points) on 16 vCPUs (AMD EPYC).", "PBEsol+U DFPT Γ-point phonons, permittivity and Born charges with their ground state, with its SCF unconverged, 2 runs (45 atoms, 36 k-points, spin-polarised): 26 to 40 min each on 16 vCPUs (AMD EPYC).", "Together these used 133 vCPU-hours."]}}